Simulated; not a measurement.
{"material": "A free film of α-PbO₂-type (Pbcn) TiO2 with (110) faces, 4 layers of cations thick, at its crystal's own lattice, bare", "series": ["A free film of TiO2, about 1.5 nm thick, at its crystal's own lattice, bare. What changes is the phase and its face.", "A free film of a compound in the phase α-PbO₂-type (Pbcn) with (110) faces, 4 layers of cations thick, at its crystal's own lattice, bare. What changes is the compound.", "A free film of α-PbO₂-type (Pbcn) TiO2 with (110) faces, at its crystal's own lattice, bare. What changes is the thickness.", "A free film of α-PbO₂-type (Pbcn) TiO2 with (110) faces, 4 layers of cations thick, at its crystal's own lattice, with both faces ended alike. What changes is the ending."], "method": "Plane-wave PAW DFT in VASP 6.6.1, with static nuclei and a 600 eV cutoff, on a neutral periodic film of Ti16O32 with 14 Å of vacuum and a dipole correction. It was cut from the crystal's r²SCAN+rVV10 structure (indexed on a cell of 4.535, 5.497 and 4.885 Å at 90.0°, 90.0° and 90.0°), with a face of 4.885 × 7.126 Å at 90.0°. Energies are on a 3×1 k-mesh that is shifted off Γ. Levels are on a 4×2 one with Γ, which can miss a band's edge, and so are HSE06's energies, as differences from r²SCAN+rVV10's. One-shot HSE06 is HSE06's energy and levels on r²SCAN+rVV10's orbitals, without self-consistency. There is no vibrational energy, substrate or electrode. The learned potential PET-MAD, with an electrostatic term of ours, relaxed 342 arrangements of a face on 2 cuts of the crystal, with the inside held, and then 15 whole films. With its steps, r²SCAN+rVV10 relaxed 1 structure. No larger cell was searched, and no other phase unless the film fell into it. Every atom was free, with no symmetry. The other functionals' values are single points on that structure and on its crystal's. By our own marks, a film keeps its phase if at most a twentieth of its middle layers' bonds break, as few are new, and as vectors they lie within 0.35 Å of the crystal's on average. A bond that moves by over 1.2 Å counts as broken.", "known_errors": ["r²SCAN+rVV10's bare surface energies, as means over Wulff shapes, against 17 measured on oxides, nearly all by calorimetry on powders: 28% off on average (our mark is 25%), and 7 are too large in size; the changes between them are 79% off (mark 50%), and 37 of 49 go the right way. This missed our marks. The measurements disagree too: monoclinic ZrO2 has 3.45 J/m² by its heat of solution (Radha et al., 2009), and 1.93 by that of adsorbing water (Drazin and Castro, 2015).", "r²SCAN+rVV10's shifts of the outer atoms, against 18 from diffraction on TiO2, Al2O3, MgO and ZnO: 64% off on average (our mark is 40%), and 12 are too large in size; 16 of 18 have the right sign. This missed our marks.", "The crystals' ionisation energies in HSE06, one-shot or self-consistent, against 9 from photoemission on oxides and GaN: 7% off on average (our mark is 10%), and 3 are too large in size; the changes between them are 71% off (mark 50%), and 24 of 27 go the right way. This missed our marks.", "A search with twice the effort, from another seed, found a lower form, by over 0.02 J/m², in 0 of 40 bare films that keep their phase. The largest gain was 0.00 J/m², or 0% of their mean surface energy.", "The records give the forms so found, but a film with no such start may have missed as much.", "In PBEsol, Quantum ESPRESSO's energies for each area differ from VASP's by 1.1% on average, in 82 of our bare films.", "On average over the 83 of our bare TiO2 films that had both, one-shot HSE06 differs from self-consistent HSE06 by 1.2% in the energy for each area, -0.04 eV (-0.4%) in the ionisation energy and +0.40 eV (+10.1%) in the gap.", "All these functionals put the anatase, brookite and α-PbO₂-type crystals under rutile, but calorimetry has the first two 27 and 7 meV per cation over it (Ranade et al., 2002), so comparisons of TiO2's phases are biased against rutile."], "thickness_at_the_crystal's_density_nm": 1.4, "r²SCAN+rVV10_phase": "Of the 60 bonds that its middle has as cut, it has broken 0, and it has made 0 new. As vectors they lie 0.14 Å from the crystal's. The coordination there is 5.7. So it keeps its phase.", "energies": {"about": "The film's energy over that of its crystal, for the area of its two faces, so it's their mean.", "surface_energy_J_per_m2": {"r²SCAN+rVV10": 1.393, "r²SCAN": 1.171, "PBEsol": 1.025, "LDA": 1.188, "one-shot HSE06": 1.001, "spread_as_percent_of_the_main_value": 28}, "the_compound's_usual_phase": "rutile (P4₂/mnm)", "the_film's_energy_over_that_phase's_crystal_meV_per_cation": {"r²SCAN+rVV10": 351.7, "r²SCAN": 298.5, "PBEsol": 255.5, "LDA": 294.5, "one-shot HSE06": 263.1}, "its_own_crystal's_part_of_that_meV_per_cation": {"r²SCAN+rVV10": -26.6, "r²SCAN": -19.5, "PBEsol": -23.0, "LDA": -28.2, "one-shot HSE06": -8.7}}, "r²SCAN+rVV10_stress": {"about": "The film's stress beyond its crystal's, as the mean of its two faces. It's positive where a face would shrink, and x is along the cell's first axis.", "surface_stress_N_per_m": {"xx": -4.91, "yy": -2.25, "xy": 0.0}}, "levels_eV": {"the_top's_vacuum_over_the_bottom's": {"r²SCAN+rVV10": 0.0, "r²SCAN": 0.0, "PBEsol": 0.0, "LDA": 0.0}, "about_the_edges": "Against the vacuum beside each face. The film's own edges are its last filled and first empty levels, wherever in the film they lie. The crystal's edges are those of the bulk, placed by the mean potential at the middle layers' cations, so they leave out surface states and confinement.", "the_film's_own_edges": {"r²SCAN+rVV10": {"top": {"ionisation_energy": 7.53, "electron_affinity": 4.53}, "bottom": {"ionisation_energy": 7.53, "electron_affinity": 4.54}, "gap": 2.99}, "one-shot HSE06": {"top": {"ionisation_energy": 8.22, "electron_affinity": 3.67}, "bottom": {"ionisation_energy": 8.22, "electron_affinity": 3.67}, "gap": 4.55}}, "the_crystal's_edges": {"r²SCAN+rVV10": {"top": {"ionisation_energy": 7.5, "electron_affinity": 4.44}, "bottom": {"ionisation_energy": 7.5, "electron_affinity": 4.44}, "gap": 3.05}, "one-shot HSE06": {"top": {"ionisation_energy": 8.16, "electron_affinity": 3.57}, "bottom": {"ionisation_energy": 8.17, "electron_affinity": 3.57}, "gap": 4.59}}}, "r²SCAN+rVV10_structure": {"about": "Coordinations are Hoppe's effective ones, with their weighted bond lengths. An anion's charge is Bader's, with its hydrogens'. A face's anions are those down to 1.2 Å under its outer layer of cations.", "space_group_within_0.05_A": "P2_1/c", "its_cut_leaves_two_like_faces": true, "the_crystal": {"coordination": 5.6, "bond_A": 1.941, "bader_charge_e": 2.36, "anions": ["8 O on 3 cations at 1.97 Å, -1.18 e"]}, "layers_of_cations_from_the_top": {"coordination": [5.1, 5.7, 5.7, 5.1], "bond_A": [1.909, 1.941, 1.941, 1.909], "bader_charge_e": [2.3, 2.35, 2.35, 2.3]}, "spacings_between_them_A": [3.469, 3.457, 3.468], "their_changes_from_the_crystal's_percent": [-0.8, -1.2, -0.8], "each_face's_anions_and_any_foreign_ones_inside": {"top": ["2 O on 2 cations at 1.83 Å, -1.03 e", "4 O on 3 cations at 1.96 Å, -1.21 e"], "bottom": ["2 O on 2 cations at 1.83 Å, -1.03 e", "4 O on 3 cations at 1.96 Å, -1.21 e"]}, "cell_A": [[4.885, 0.0, 0.0], [0.0, 7.126, 0.0], [0.0, 0.0, 26.7]], "fractional_positions": {"O": "0.9395 0.2628 0.7384; 0.5595 0.7628 0.7384; 0.4192 0.3972 0.7146; 0.0797 0.8972 0.7146; 0.9147 0.5760 0.6832; 0.5843 0.0760 0.6832; 0.0780 0.2114 0.6486; 0.4209 0.7114 0.6486; 0.5808 0.3545 0.6109; 0.9180 0.8545 0.6109; 0.0801 0.4962 0.5800; 0.4188 0.9962 0.5800; 0.9195 0.1696 0.5505; 0.5793 0.6696 0.5505; 0.0806 0.8111 0.5196; 0.4183 0.3111 0.5196; 0.9182 0.4520 0.4804; 0.5806 0.9520 0.4804; 0.0793 0.0934 0.4495; 0.4195 0.5934 0.4495; 0.9188 0.7669 0.4200; 0.5800 0.2669 0.4200; 0.4180 0.9086 0.3891; 0.0808 0.4086 0.3891; 0.5779 0.5516 0.3514; 0.9208 0.0516 0.3514; 0.0841 0.6870 0.3168; 0.4146 0.1870 0.3168; 0.9191 0.3658 0.2854; 0.5796 0.8658 0.2854; 0.4393 0.5002 0.2616; 0.0594 0.0002 0.2616", "Ti": "0.2782 0.6489 0.7087; 0.2207 0.1489 0.7087; 0.7505 0.3423 0.6805; 0.7484 0.8423 0.6805; 0.2656 0.2359 0.5839; 0.2333 0.7360 0.5839; 0.7447 0.4385 0.5455; 0.7541 0.9385 0.5455; 0.2447 0.3245 0.4544; 0.2541 0.8245 0.4544; 0.7332 0.0271 0.4161; 0.7656 0.5271 0.4161; 0.2483 0.9207 0.3195; 0.2505 0.4207 0.3195; 0.7206 0.6141 0.2913; 0.7781 0.1141 0.2913"}}, "run_times": ["a crystal's r²SCAN+rVV10 relaxation in VASP, with steps from PET-MAD, 2 runs (12 to 24 atoms): 394 to 976 s each on 16 vCPUs (AMD EPYC, Intel Xeon).", "a search of the faces with the learned potential PET-MAD, 3 runs (48 atoms): 140 to 434 s each on 16 vCPUs (AMD EPYC, Intel Xeon).", "a film's r²SCAN+rVV10 relaxation in VASP, with steps from PET-MAD (48 atoms): 607 s on 16 vCPUs (AMD EPYC).", "relaxations with the learned potential PET-MAD (48 atoms): 17 s on 8 vCPUs (AMD EPYC).", "a film's single points in VASP, in r²SCAN+rVV10, r²SCAN, PBEsol and the LDA, with Bader's charges by critic2 (48 atoms): 992 s on 16 vCPUs (AMD EPYC).", "a film's one-shot HSE06 single point in VASP, after one in r²SCAN+rVV10 (48 atoms): 1,323 s on 16 vCPUs (AMD EPYC).", "a crystal's single points in VASP, in r²SCAN+rVV10, r²SCAN, PBEsol and the LDA, with Bader's charges by critic2, 2 runs (6 to 12 atoms): 170 to 214 s each on 8 vCPUs (AMD EPYC).", "a crystal's one-shot HSE06 single point in VASP, after one in r²SCAN+rVV10, 2 runs (12 atoms): 201 to 297 s each on 16 vCPUs (AMD EPYC, Intel Xeon).", "a crystal's single points in VASP, in r²SCAN+rVV10, r²SCAN, PBEsol and the LDA, with Bader's charges by critic2 (12 atoms): 270 s on 16 vCPUs (AMD EPYC).", "a crystal's r²SCAN+rVV10 relaxation in VASP, with steps from PET-MAD, 2 runs (6 atoms): 218 to 370 s each on 8 vCPUs (AMD EPYC, Intel Xeon).", "a crystal's one-shot HSE06 single point in VASP, after one in r²SCAN+rVV10 (6 atoms): 351 s on 8 vCPUs (AMD EPYC)."]}